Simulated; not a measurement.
{"formula": "Ca2Cd2Sb3", "space_group": "C2/m", "property": "Bader charges", "method": {"name": "r²SCAN+rVV10, with Bader's analysis of the density", "program": "our DFT code", "known_error": "In our tests on over 100 crystals, our DFT code's and VASP's mean charges of an element differed by 0.01 e in the median, and by about 0.3 e at most, in perchlorates, where our DFT code's match a calculation with all the electrons."}, "notes": ["Sites are numbered by element in the order of the structure's list, and are given only where an element's atoms differ by 0.05 e or more.", "A Bader charge is not an oxidation state: in a salt it's usually smaller, and in an alloy it also counts how the atoms share the space.", "Our own script averages the atoms' charges, and gives any maximum of the density on a bond between two like atoms of a non-metal or metalloid to those atoms.", "The values leave out spin–orbit coupling.", "The remaining notes are on the crystal's structure and ground state.", "Without spin–orbit coupling, a narrow gap in r²SCAN+rVV10 of a compound of Sb, Te, Hg or Tl can be too wide as well as too narrow."], "values": {"mean_charges_e": {"Ca": 1.42, "Cd": 0.25, "Sb": -1.11}, "charges_of_unlike_sites_e": {"Sb1": -1.07, "Sb2": -1.15, "Sb3": -1.12}, "mean_basin_volumes_Å3": {"Ca": 15.3, "Cd": 23.6, "Sb": 40.5}}, "structure": {"cell": {"a": 16.829, "b": 4.637, "c": 12.615, "beta": 125.92}, "sites": [["Ca", "4i", 0.1024, 0, 0.4493], ["Ca", "4i", 0.2351, 0, 0.8266], ["Cd", "4i", 0.0866, 0, 0.16], ["Cd", "4i", 0.4508, 0, 0.1866], ["Sb", "4i", 0.1329, 0, 0.9765], ["Sb", "4i", 0.3365, 0, 0.6735], ["Sb", "4i", 0.4066, 0, 0.376]], "relaxed_in": "r²SCAN+rVV10", "starting_structure": "a calculated one from the Alexandria database"}, "ground_state": {"method": "r²SCAN+rVV10", "program": "our DFT code", "energy_above_hull_meV_per_atom": 9, "magnetic_order": "none"}, "run_times": {"this_property": ["Our DFT code, r²SCAN+rVV10 single point with Bader charges (14 atoms, 108 k-points): 20 s on 16 vCPUs (Intel Xeon)."]}}